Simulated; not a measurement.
{"material": "Fm-3m ZrN(100) on P4/mbm Hf₃Si₂(100)", "family": "joints between two conductors", "design": {"substrate": "Hf3Si2", "film": "ZrN", "fit": 1}, "method": "One abrupt interface between two stoichiometric slabs in vacuum, at 0 K, with the film strained to the substrate. Indices are on the axes of each space group's standard setting. Each crystal was relaxed beforehand in r²SCAN+rVV10 in VASP. The learned potential PET-MAD ranked its faces and endings, and with D3 chose the arrangement, and but for magnetic metals and some other magnets set the film's thinning and inner displacements and each slab's far face, which DFT holds as they are. r²SCAN+rVV10 in our DFT code (PAW, 480 eV, dipole correction) relaxed up to 6 Å on each side of the interface, and the same atoms of each slab alone, for up to three pairs of endings. The values are those of the pair with the highest work of separation less the cost of its two cuts, which is the potential's less what the bare slabs gain in DFT.", "check_against_measurements": {"summary": "The works were compared with published values for 30 pairs. The 6 pairs of solid elements, whose values rest on estimated surface energies, were 0.27 J/m² off (root mean square), but the 24 of a metal on a carbide, nitride or boride, mostly measured as liquid drops and then raised by 28% (the median by which the solid metals' calculated surface energies exceed their liquids' measured surface tensions), were 1.3 J/m² too high on average, and their differences hardly beat predicting none (1.15 against 1.26 J/m²). The work functions of 41 faces, nearly all of elements, were 0.31 eV off, and 0.11 eV too low on average. Works between other compounds, and the distance, are unchecked. About a fifth of the library was added after this comparison: most of its magnets, ordered alloys and semimetals, every crystal of over 24 atoms, and those with Pr, Nd or a noble gas.", "properties": {"work of separation": {"bar": "missed, with an error in a change of 1.18 J/m², against a bar of 0.45 and 1.44 for predicting no change", "least_change_taken_as_resolved": "1.45 J/m²"}, "contact potential": {"bar": "missed, with an error in a change of 0.41 eV, against a bar of 0.30 and 0.82 for predicting no change", "least_change_taken_as_resolved": "0.45 eV"}}}, "warnings": ["Nothing tests how far the two crystals would react in time, or whether this interface could be grown. Other faces, endings or oxygen contents can give very different values."], "substrate": {"formula": "Hf3Si2", "space_group": "P4/mbm", "lattice_lengths_A": [6.986, 6.986, 3.644], "face": "(100)", "cells_in_the_ending": 1, "outer_planes_before_relaxing": "Hf, Si at 0.9 Å, Hf at 1.2 Å, Hf at 2.3 Å", "on_the_relaxed_bare_face": "each element's outermost atom lies at a depth of 0.0 Å for Hf and 0.8 Å for Si", "bare_work_function_eV": 3.4}, "film": {"formula": "ZrN", "space_group": "Fm-3m", "lattice_lengths_A": [4.58, 4.58, 4.58], "face": "(100)", "cells_in_the_ending": 1, "outer_planes_before_relaxing": "ZrN, ZrN at 2.3 Å", "on_the_relaxed_bare_face": "each element's outermost atom lies at a depth of 0.0 Å for N and 0.1 Å for Zr", "note": "The lattice lengths are the unstrained crystal's, and the bare levels the strained film's.", "bare_work_function_eV": 2.09}, "fit": "5 cells of ZrN(100) on 2 of Hf₃Si₂(100), with [031] along [010], in 50.9 Å² and 100 atoms; the film is strained by +0.7% and −3.5% in the plane and +0.7% along its normal", "values": {"work_of_separation_J_per_m2": 2.69, "shortest_distance_across_A": 2.23, "contact_potential_eV": -1.31}, "standard_errors": {}, "definitions": {"work_of_separation_J_per_m2": "The energy to part the interface into two relaxed slabs, with the film still strained.", "shortest_distance_across_A": "The shortest distance between an atom of the substrate and one of the film.", "contact_potential_eV": "The film's work function less the substrate's, on the bare faces that join."}, "search": ["the learned potential PET-MAD, with D3's dispersion, relaxed 30 placings of 3 pairs of endings, and has a work of separation of 2.63 J/m² for this one", "Hf₃Si₂ ends, before relaxing and in one cell of its face, in Hf, Si at 0.9 Å, Hf at 1.2 Å, Hf at 2.3 Å", "ZrN ends, before relaxing and in one cell of its face, in ZrN, ZrN at 2.3 Å"], "other_endings": ["in the same DFT with Hf₃Si₂ ending in Hf, Si at 0.3 Å, Hf at 1.2 Å, Si at 2.1 Å, which ranks 0.19 J/m² behind: contact potential −1.84 eV and work of separation 2.63 J/m², with a bare work function of 3.93 eV for Hf₃Si₂ and N–Hf nearest across (its joined cell's furthest atom, of Hf, moved 0.34 Å)", "in the same DFT with Hf₃Si₂ ending in Si, Hf at 0.3 Å, Hf at 1.4 Å, Si at 1.8 Å, which ranks 0.67 J/m² behind: contact potential −2.06 eV and work of separation 2.02 J/m², with a bare work function of 4.15 eV for Hf₃Si₂ and N–Si nearest across (its joined cell's furthest atom, of Zr, moved 0.31 Å)"], "bonding": "shortest distance across 2.23 Å (N–Hf, the film's atom first); contacts within 1.17 times their covalent radii and 0.7 Å of both atoms' shortest: N–Hf 3.9 per nm² at 2.23–2.24 Å, Zr–Si 5.9 per nm² at 2.79–3.13 Å, Zr–Hf 7.9 per nm² at 2.87–3.46 Å", "structure": {"cell_A": [[0.0, 6.986, 0.0], [-7.289, 0.0, 0.0], [0.0, 0.0, 40.32]], "symbols": "Si Hf Hf Si Hf Si Hf Hf Si Hf Si Hf Hf Si Hf Si Hf Hf Si Hf Si Hf Hf Si Hf Si Hf Hf Si Hf Si Hf Hf Si Hf Si Hf Hf Si Hf Zr N Zr N Zr N Zr N Zr N Zr N Zr N Zr N Zr N Zr N Zr N Zr N Zr N Zr N Zr N Zr N Zr N Zr N Zr N Zr N Zr N Zr N Zr N Zr N Zr N Zr N Zr N Zr N Zr N Zr N", "substrate_atoms": 40, "positions_from_the_learned_potential_A": [[-3.64, 2.73, 6.81], [-1.82, 4.6, 7.22], [-1.82, 1.24, 8.13], [-3.64, 6.12, 8.47], [-3.65, 3.49, 9.42], [-3.64, 0.86, 10.21], [-1.82, 5.78, 10.57], [-1.82, 2.26, 11.65], [-3.64, 4.36, 11.99], [-3.64, 0.0, 12.85], [-3.64, 2.63, 13.72], [-1.82, 4.7, 14.06], [-1.82, 1.22, 15.12], [-3.65, 6.12, 15.47], [-3.69, 3.47, 16.33], [-3.63, 0.85, 17.19], [-1.79, 5.7, 17.48], [-1.84, 2.34, 18.6], [-3.73, 4.26, 18.92], [-3.37, 6.73, 19.71], [-7.29, 2.73, 6.81], [-5.47, 4.6, 7.22], [-5.47, 1.24, 8.13], [-0.0, 6.12, 8.47], [-0.0, 3.49, 9.42], [-7.29, 0.86, 10.21], [-5.47, 5.78, 10.57], [-5.47, 2.26, 11.65], [0.0, 4.36, 11.99], [0.0, 0.0, 12.85], [0.0, 2.63, 13.72], [-5.47, 4.7, 14.06], [-5.46, 1.22, 15.13], [-7.28, 6.13, 15.46], [-7.27, 3.51, 16.36], [-0.0, 0.91, 17.16], [-5.49, 5.8, 17.55], [-5.45, 2.2, 18.69], [-7.24, 4.35, 19.05], [-0.2, 0.18, 19.73], [-4.66, 2.06, 33.29], [-3.93, 4.16, 33.51], [-6.85, 2.76, 31.09], [-4.66, 2.06, 31.12], [-4.66, 2.06, 28.81], [-5.39, 6.95, 28.81], [-6.84, 2.76, 26.5], [-4.66, 2.06, 26.5], [-4.66, 2.09, 24.21], [-6.85, 2.76, 24.14], [-6.85, 2.8, 21.66], [-4.66, 2.1, 21.96], [-1.74, 3.46, 33.29], [-1.01, 5.56, 33.51], [-3.93, 4.16, 31.09], [-1.74, 3.46, 31.12], [-1.74, 3.46, 28.81], [-2.47, 1.36, 28.81], [-3.93, 4.16, 26.5], [-1.74, 3.46, 26.5], [-1.74, 3.45, 24.22], [-3.93, 4.16, 24.14], [-3.99, 4.13, 21.74], [-1.76, 3.45, 21.94], [-3.2, 6.26, 33.29], [-2.47, 1.37, 33.51], [-5.39, 6.95, 31.09], [-3.2, 6.25, 31.12], [-3.2, 6.25, 28.81], [-3.93, 4.16, 28.81], [-5.39, 6.95, 26.5], [-3.2, 6.25, 26.5], [-3.21, 6.25, 24.17], [-5.39, 6.96, 24.18], [-5.4, 6.99, 21.94], [-3.23, 6.25, 21.87], [-0.28, 0.67, 33.29], [-6.84, 2.76, 33.51], [-2.47, 1.36, 31.09], [-0.28, 0.66, 31.12], [-0.28, 0.66, 28.81], [-1.01, 5.56, 28.81], [-2.47, 1.36, 26.5], [-0.28, 0.66, 26.5], [-0.27, 0.67, 24.17], [-2.47, 1.36, 24.18], [-2.42, 1.42, 21.92], [-0.26, 0.64, 21.88], [-6.12, 4.86, 33.29], [-5.39, 6.95, 33.51], [-1.01, 5.55, 31.09], [-6.12, 4.86, 31.12], [-6.11, 4.86, 28.81], [-6.84, 2.76, 28.81], [-1.01, 5.56, 26.5], [-6.11, 4.86, 26.5], [-6.12, 4.84, 24.23], [-1.02, 5.56, 24.17], [-1.03, 5.45, 21.93], [-6.09, 4.84, 22.02]], "relaxed_positions_A": [[-3.64, 2.73, 6.81], [-1.82, 4.6, 7.22], [-1.82, 1.24, 8.13], [-3.64, 6.12, 8.47], [-3.65, 3.49, 9.42], [-3.64, 0.86, 10.21], [-1.82, 5.78, 10.57], [-1.82, 2.26, 11.65], [-3.64, 4.36, 11.99], [-3.64, 0.0, 12.85], [-3.64, 2.63, 13.72], [-1.82, 4.7, 14.06], [-1.82, 1.22, 15.15], [-3.65, 6.11, 15.5], [-3.67, 3.48, 16.35], [-3.61, 0.88, 17.24], [-1.78, 5.72, 17.54], [-1.82, 2.41, 18.68], [-3.75, 4.29, 18.94], [-3.35, 6.75, 19.73], [-7.29, 2.73, 6.81], [-5.47, 4.6, 7.22], [-5.47, 1.24, 8.13], [-0.0, 6.12, 8.47], [-0.0, 3.49, 9.42], [-7.29, 0.86, 10.21], [-5.47, 5.78, 10.57], [-5.47, 2.26, 11.65], [0.0, 4.36, 11.99], [0.0, 0.0, 12.85], [0.0, 2.63, 13.72], [-5.47, 4.7, 14.06], [-5.46, 1.22, 15.17], [-7.28, 6.13, 15.49], [-7.26, 3.52, 16.38], [-0.01, 0.93, 17.19], [-5.49, 5.85, 17.59], [-5.43, 2.21, 18.77], [-7.19, 4.4, 19.13], [-0.23, 0.22, 19.75], [-4.69, 2.03, 33.32], [-3.96, 4.12, 33.53], [-6.88, 2.72, 31.12], [-4.69, 2.02, 31.15], [-4.69, 2.02, 28.83], [-5.42, 6.92, 28.83], [-6.88, 2.72, 26.53], [-4.69, 2.02, 26.53], [-4.7, 2.05, 24.21], [-6.88, 2.72, 24.17], [-6.89, 2.76, 21.68], [-4.71, 2.07, 22.01], [-1.77, 3.42, 33.32], [-1.04, 5.52, 33.53], [-3.96, 4.12, 31.12], [-1.77, 3.42, 31.15], [-1.77, 3.42, 28.83], [-2.5, 1.33, 28.83], [-3.96, 4.12, 26.53], [-1.77, 3.42, 26.53], [-1.76, 3.42, 24.23], [-3.96, 4.13, 24.18], [-4.01, 4.11, 21.71], [-1.8, 3.41, 21.94], [-3.23, 6.22, 33.32], [-2.5, 1.33, 33.53], [-5.42, 6.91, 31.12], [-3.23, 6.22, 31.15], [-3.23, 6.22, 28.83], [-3.96, 4.12, 28.83], [-5.42, 6.92, 26.53], [-3.23, 6.22, 26.53], [-3.24, 6.2, 24.17], [-5.42, 6.92, 24.19], [-5.43, 6.94, 21.91], [-3.27, 6.22, 21.9], [-0.32, 0.63, 33.32], [-6.88, 2.72, 33.53], [-2.5, 1.32, 31.12], [-0.32, 0.63, 31.15], [-0.32, 0.63, 28.83], [-1.04, 5.52, 28.83], [-2.5, 1.33, 26.53], [-0.32, 0.63, 26.53], [-0.31, 0.63, 24.18], [-2.51, 1.32, 24.2], [-2.46, 1.39, 21.92], [-0.3, 0.62, 21.94], [-6.15, 4.82, 33.32], [-5.42, 6.92, 33.53], [-1.05, 5.52, 31.12], [-6.15, 4.82, 31.15], [-6.15, 4.82, 28.83], [-6.88, 2.72, 28.83], [-1.04, 5.52, 26.53], [-6.15, 4.82, 26.53], [-6.15, 4.81, 24.22], [-1.05, 5.52, 24.19], [-1.05, 5.43, 21.85], [-6.1, 4.8, 22.06]], "largest_force_eV_per_A": 0.049}, "run_times": ["structure search with the learned potential PET-MAD and D3 (100 atoms): 107 s on 16 vCPUs (AMD EPYC).", "r²SCAN+rVV10 relaxation of a slab in our DFT code, 7 runs (40 to 100 atoms): 31 to 235 s each on 16 vCPUs (AMD EPYC, Intel Xeon).", "r²SCAN+rVV10 single point of a slab in our DFT code, 7 runs (40 to 100 atoms): 82 to 490 s each on 16 vCPUs (AMD EPYC, Intel Xeon)."]}